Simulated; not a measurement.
{"formula": "HfTi2AlN", "space_group": "Cmcm", "property": "Bader charges", "method": {"name": "r²SCAN, with Bader's analysis of the density", "program": "our DFT code", "known_error": "In our tests on over 100 crystals, our DFT code's and VASP's mean charges of an element differed by 0.01 e in the median, and by about 0.3 e at most, in perchlorates, where our DFT code's match a calculation with all the electrons."}, "notes": ["A Bader charge is not an oxidation state: in a salt it's usually smaller, and in an alloy it also counts how the atoms share the space.", "Our own script averages the atoms' charges, and gives any maximum of the density on a bond between two like atoms of a non-metal or metalloid to those atoms.", "Electrons between the atoms, as in an electride, count as an atom's unless the density has a maximum there.", "The values leave out spin–orbit coupling."], "values": {"mean_charges_e": {"Hf": 0.98, "Ti": 1.18, "Al": -1.38, "N": -1.95}, "mean_basin_volumes_Å3": {"Hf": 16.3, "Ti": 11.6, "Al": 22.7, "N": 11.6}}, "structure": {"cell": {"a": 3.123, "b": 10.782, "c": 8.762}, "sites": [["Hf", "4c", 0, 0.0387, 0.25], ["Ti", "8f", 0, 0.3739, 0.0318], ["Al", "4c", 0, 0.7561, 0.25], ["N", "4a", 0, 0, 0]], "relaxed_in": "r²SCAN", "starting_structure": "a calculated one, made by putting other elements into a structure from the Materials Project or the Crystallography Open Database and relaxing it with the learned potential PET-OMat"}, "ground_state": {"method": "r²SCAN", "program": "our DFT code", "energy_above_hull_meV_per_atom": 0, "magnetic_order": "none"}, "run_times": {"this_property": ["Our DFT code, r²SCAN single point with Bader charges (10 atoms, 648 k-points): 40 s on 4 vCPUs (AMD EPYC)."]}}